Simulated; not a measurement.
{"formula": "CaZn5Ga2", "space_group": "Immm", "property": "optical response and colour of a metal", "method": {"name": "r²SCAN", "program": "dft", "known_error": "In our tests on 21 metals, its reflectance near 633 nm missed the measured one by 4 percentage points in the median, but by 19 to 28 in copper, TiN and AuAl₂, and in an earlier test by 38 in VN."}, "notes": ["The spectrum is that of independent particles, without local fields or spin–orbit coupling. The free electrons' damping isn't calculated, but taken as 0.1 eV. The transitions between bands are smeared by 0.1 eV, and their lifetimes, which would smooth peaks and dips, are left out.", "A reflectance is a flat surface's at normal incidence, and the colour is that of its mirror reflection in daylight. They and ε are means over polarisations. The film is free-standing and has that mean ε, and the sunlight is AM1.5G. The sphere is far smaller than the wavelength, and a value for a range is a mean over photon energy. The dip is the lowest clear local minimum from 390 to 750 nm, and its place is only rough.", "The lowest plasmon is taken as the first energy at which ε₁ rises through zero with an ε₂ under 2, or under 5 if that zero is sharp. The strongest peak of energy loss can lie far higher. Over 8 eV ε₁ often grazes zero, so the plasmon can be many eV wide, and another zero could have counted. Its energy hasn't been tested against measurement."], "values": {"unscreened_plasma_energy_of_free_electrons_eV": 5.83, "least_unscreened_plasma_energy_over_polarisations_eV": 5.34, "polarisation_of_plasmon_and_onset": "along a", "lowest_plasmon_eV": 12.41, "interband_onset_eV": null, "reflectance_percent": {"450 nm": 64, "550 nm": 55, "633 nm": 59, "650 nm": 60}, "permittivity_at_633_nm": {"ε1": -3.6, "ε2": 24}, "dip_in_reflectance": {"wavelength_nm": 560, "reflectance_percent": 54}, "interband_ε2": {"0.5 eV": 28, "0.75 eV": 33, "1 eV": 35, "1.25 eV": 30, "1.5 eV": 24, "2 eV": 22, "3 eV": 21, "5 eV": 4.9}, "plasmonic_quality_−ε1/ε2_at_633_nm": 0.15, "colour_CIELAB": {"L*": 80, "a*": 4, "b*": -7, "C*": 8}, "sunlight_absorbed_by_an_opaque_piece_percent": 36, "daylight_through_a_10_nm_film_percent": 18, "width_of_hyperbolic_range_eV": 0.0, "absorption_of_a_small_sphere_in_water_um2_per_um3": {"400 to 700 nm": 10, "700 to 1350 nm": 4.7}, "mean_interband_ε2_from_800_to_2500_nm": 31}, "structure": {"cell": {"a": 4.006, "b": 7.13, "c": 9.739}, "sites": [["Ca", "2a", 0, 0, 0], ["Zn", "2d", 0.5, 0, 0.5], ["Zn", "8l", 0, 0.1832, 0.3638], ["Ga", "4j", 0.5, 0, 0.2451]], "relaxed_in": "r²SCAN", "starting_structure": "a calculated one from the Alexandria database"}, "ground_state": {"method": "r²SCAN", "program": "dft", "energy_above_hull_meV_per_atom": 57, "magnetic_order": "none"}, "notes_on_the_results": {"notes": ["The free electrons' plasma energy is 5.83 eV (6.3 along a, 5.8 along b and 5.3 along c). The plasmon is given for light polarised along a, where the crystal conducts best. That polarisation's ε₁ first rises through zero at 2.14 eV, but with an ε₂ of 15 that is too damped to count as a plasmon. The lowest zero that is sharp, or has little loss, is the plasmon at 12.41 eV.", "Up to 8 eV, the mean ε₂ of the transitions between bands has local peaks of 35 at 1.0 eV and 28 at 2.6 eV. For light polarised along a, the ε₂ of the transitions between bands is already over 1 at 0.3 eV, the lowest energy that is looked at, so no onset is given. A clear window, in which it stays under 1 just above the plasmon, is looked for only where the plasmon lies under 5 eV.", "At 633 nm, by axis, ε is −5.1 + 16i along a, 2.8 + 25i along b and −8.3 + 30i along c. Depending on the polarisation, it reflects 57% along a, 56% along b and 65% along c, a contrast of 10 points by the unrounded values.", "The absorption of a small sphere of it in water has no strong, clear peak between 0.5 and 5 eV, but rises to 72 μm² per μm³ by 5 eV. The sphere's plasmon needs ε₁ near −3.5 and a small ε₂.", "From 1.31 eV to 2.69 eV, ε₁ is negative for one polarisation and positive for another, and that is the widest of several such stretches. But to count as hyperbolic it has to be larger in size than ε₂ in both, and no such range is 0.05 eV wide. Within that stretch it comes nearest at 1.64 eV, where ε is −8.4 + 22i along a, 5.4 + 24i along b and 3.9 + 36i along c."]}, "run_times": {"this_property": ["r²SCAN single point with independent-particle optics (8 atoms, 540 k-points, 270-point k-mesh for the optics, 96 bands, k·p interpolation between the k-points): 88 s on 4 vCPUs (AMD EPYC)."]}}